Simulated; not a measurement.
{"formula": "LiMnP2O7", "space_group": "C2", "property": "orbital make-up of the electronic states", "method": {"name": "r²SCAN+U (U = 1.7 eV on Mn), with Löwdin's projections of the states", "program": "our DFT code", "known_error": "In our tests on eleven compounds of Cr to Ni, VASP's U, which acts on other orbitals than our DFT code's, gave the d states 1 to 9 points more of the valence edge, in one made the lowest empty state another band's, and moved the d states' centre up by up to 0.4 eV and the anion's p down by up to 0.6 in the five where those were compared, while another choice of orbitals often changes a share by 10 to 60% of itself."}, "notes": ["Our DFT code projects the states on free atoms' orbitals, made orthogonal by Löwdin's method, and our own script averages over energy, so counts and shares are approximate.", "A shell's centre is the mean energy of the middle 80% of its filled states, over all its element's atoms, and its marks are the means around their 10% and 90% points. Its count includes its share of the bonds, so a formally empty shell has one too.", "What a shell has below the lowest energy that is counted, as in the 2s bands of N, O and F, is left out, so its count can be short.", "Energies are from the valence-band top, and states are counted down to −12 eV. A shell may have gaps between its marks, so its centre is a mean and needn't be a level. Weight in a distant band can pull a mark far out, and the centre too.", "The U lowers the filled states of the shell that it acts on and raises the empty ones, so these figures depend on its size.", "The shares of the highest filled and the lowest empty state are means over any states that are degenerate with them. Those within 0.3 eV can differ, since a flatter band nearby can outweigh that state.", "The rest of the states lies in shells that aren't named, such as most elements' outer s, or in no orbital, as between the atoms. Most metals' empty p shells aren't projected on, so their neighbours' counts and shares take in part of that weight.", "The remaining notes are on the crystal's structure and ground state.", "In our tests on oxides, the gap in r²SCAN with a U missed measured ones by 0.5 eV on average, and was about as often too wide as too narrow.", "r²SCAN+U can choose the wrong magnetic order, or give one to a crystal that really has none."], "caution": "The crystal's structure or ground state is in some doubt; see the notes after the results.", "values": {"filled_shells": {"Mn 3d": {"electrons_per_atom": 4.8, "centre_eV": -3.45, "lower_mark_eV": -6.3, "upper_mark_eV": -0.7}, "P 3p": {"electrons_per_atom": 1.1, "centre_eV": -5.91, "lower_mark_eV": -9.6, "upper_mark_eV": -2.7}, "O 2p": {"electrons_per_atom": 5.1, "centre_eV": -3.44, "lower_mark_eV": -7.3, "upper_mark_eV": -1.0}}, "shares_within_0.3_eV_of_the_valence_band_top_percent": {"O 2p": 58, "Mn 3d": 36, "P 3p": 1, "the rest": 5}, "shares_within_0.3_eV_of_the_conduction_band_bottom_percent": {"Mn 3d": 62, "O 2p": 24, "P 3p": 2, "the rest": 11}, "shares_of_the_highest_filled_state_percent": {"O 2p": 56, "Mn 3d": 37, "P 3p": 1, "the rest": 6}, "shares_of_the_lowest_empty_state_percent": {"Mn 3d": 65, "O 2p": 21, "P 3p": 2, "the rest": 12}}, "structure": {"cell": {"a": 6.713, "b": 8.026, "c": 4.542, "beta": 107.37}, "sites": [["Li", "2a", 0, 0, 0], ["Mn", "2a", 0, 0.3771, 0], ["P", "4c", 0.1994, 0.7128, 0.4083], ["O", "2b", 0, 0.7751, 0.5], ["O", "4c", 0.1251, 0.1981, 0.284], ["O", "4c", 0.1623, 0.5395, 0.2693], ["O", "4c", 0.2315, 0.8438, 0.1901]], "relaxed_in": "r²SCAN+U (U = 1.7 eV on Mn)", "starting_structure": "a calculated one from the Materials Project"}, "ground_state": {"method": "r²SCAN+U", "program": "our DFT code", "energy_above_hull_meV_per_atom": 0, "magnetic_order": "antiferromagnetic"}, "notes_on_the_results": {"notes": ["The remaining notes are on the crystal's structure and ground state.", "The electrons with a U may settle in several states, and this is the lowest that a search found in this cell."]}, "run_times": {"this_property": ["Our DFT code, r²SCAN+U single point with density of states (22 atoms, 100 k-points, 900-point k-mesh for the density of states, spin-polarised): 1.8 min on 16 vCPUs (Intel Xeon)."]}}